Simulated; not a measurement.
{"formula": "Ca2NiIr2", "space_group": "Immm", "property": "electric field gradients and quadrupole couplings", "method": {"name": "r²SCAN", "program": "our DFT code", "known_error": "These runs use's own PAW data, which differ from the ground state's."}, "notes": ["The gradients are for atoms at rest. Vzz is the tensor's principal value of largest size. A coupling is the size of eQVzz/h, for the isotope's tabulated quadrupole moment Q (Stone, IAEA, INDC(NDS)-0833, 2021).", "Spin–orbit coupling is left out, which can move the gradients at and beside Ir. In our tests it moved some heavy elements' by next to nothing, and Bi's in Bi₂Se₃ by over half."], "caution": "Some of these results are doubtful; see the notes after them.", "structure": {"cell": {"a": 4.386, "b": 4.96, "c": 9.051}, "sites": [["Ca", "4i", 0, 0, 0.3063], ["Ni", "2b", 0, 0.5, 0.5], ["Ir", "4g", 0, 0.2535, 0]], "relaxed_in": "r²SCAN", "starting_structure": "a calculated one from the Alexandria database"}, "values": {"sites": {"Ca": {"Vzz_1e21_V_per_m2": -3.19, "asymmetry": 0.61, "isotope": "43Ca", "quadrupole_coupling_size_MHz": 3.15, "highest_NQR_line_MHz": 0.649}, "Ni": {"Vzz_1e21_V_per_m2": 3.45, "asymmetry": 0.97, "isotope": "61Ni", "quadrupole_coupling_size_MHz": 13.5, "highest_NQR_line_MHz": 7.75}, "Ir": {"Vzz_1e21_V_per_m2": -12.9, "asymmetry": 0.15, "Vzz_axis": "along a", "isotope": "191Ir", "quadrupole_coupling_size_MHz": 254, "highest_NQR_line_MHz": 128}}}, "ground_state": {"method": "r²SCAN", "program": "our DFT code", "energy_above_hull_meV_per_atom": 34, "magnetic_order": "none"}, "notes_on_the_results": {"notes": ["By Löwdin's projections in our DFT code, Ir's d orbitals hold 8.09 electrons, and dxy + dx²−y² − (dxz + dyz)/2 − dz² is −0.14, with z along the axis of Vzz. These counts move charge from anions to cations, so they compare only between sites with like neighbours, and to about 0.03 electron. A positive imbalance makes Vzz more positive, but uneven p orbitals, which aren't counted, often outweigh it.", "The gradient at Ir is less sure than the known error says.", "The gradient at Ni is less sure than the known error says. In our repeats of gradients over 0.3 × 10²¹ V/m² that passed our other checks, our DFT code's and VASP's sizes differed by over a quarter at 17 of 48 sites of Ni, against 4% of the sites of most other elements.", "At Ca and Ni, a coarser mesh of k-points may change the gradient by up to a quarter, or by 0.04 × 10²¹ V/m² where it is small.", "Where the asymmetry is near 1, Vzz's sign and axis say little."]}, "run_times": {"this_property": ["Our DFT code, r²SCAN single point with electric field gradients (5 atoms, 4,000 k-points): 74 s on 4 vCPUs (Intel Xeon).", "Our DFT code, r²SCAN single point with electric field gradients on a coarser k-mesh as a check (5 atoms, 2,000 k-points): 52 s on 4 vCPUs (Intel Xeon).", "Our DFT code, r²SCAN single point (5 atoms, 864 k-points): 23 s on 4 vCPUs (AMD EPYC).", "Together these used 9.9 vCPU-minutes."]}}